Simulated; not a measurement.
{"formula": "ScTiPd4", "space_group": "Cmcm", "property": "electric field gradients and quadrupole couplings", "method": {"name": "r²SCAN", "program": "our DFT code", "known_error": "In our tests on 74 crystals, 83 quadrupole couplings of various elements lay typically 10% from the measured ones, and within 25% four times in five, though small ones can be far off."}, "notes": ["The gradients are for atoms at rest. Vzz is the tensor's principal value of largest size. A coupling is the size of eQVzz/h, for the isotope's tabulated quadrupole moment Q (Stone, IAEA, INDC(NDS)-0833, 2021). A site's number counts its element's sites in the structure's order."], "caution": "Some of these results are doubtful; see the notes after them.", "values": {"sites": {"Sc": {"Vzz_1e21_V_per_m2": 1.8, "asymmetry": 0.54, "Vzz_axis": "along b", "isotope": "45Sc", "quadrupole_coupling_size_MHz": 9.57, "highest_NQR_line_MHz": 1.99}, "Ti": {"Vzz_1e21_V_per_m2": -2.33, "asymmetry": 0.57, "isotope": "49Ti", "quadrupole_coupling_size_MHz": 13.9, "highest_NQR_line_MHz": 2.88}, "Pd1": {"Vzz_1e21_V_per_m2": -6.18, "asymmetry": 0.86, "isotope": "105Pd", "quadrupole_coupling_size_MHz": 98.6, "highest_NQR_line_MHz": 26.7}, "Pd2": {"Vzz_1e21_V_per_m2": -10.4, "asymmetry": 0.99, "isotope": "105Pd", "quadrupole_coupling_size_MHz": 165, "highest_NQR_line_MHz": 43.8}, "Pd3": {"Vzz_1e21_V_per_m2": 6.1, "asymmetry": 0.01, "isotope": "105Pd", "quadrupole_coupling_size_MHz": 97.3, "highest_NQR_line_MHz": 29.2}}}, "structure": {"cell": {"a": 4.084, "b": 12.259, "c": 7.551}, "sites": [["Sc", "4c", 0, 0.1836, 0.25], ["Ti", "4c", 0, 0.4796, 0.25], ["Pd", "4a", 0, 0, 0], ["Pd", "4c", 0, 0.8395, 0.25], ["Pd", "8f", 0, 0.3426, 0.5154]], "relaxed_in": "r²SCAN", "starting_structure": "a calculated one from the Alexandria database"}, "ground_state": {"method": "r²SCAN", "program": "our DFT code", "energy_above_hull_meV_per_atom": 45, "magnetic_order": "none"}, "notes_on_the_results": {"notes": ["The gradient at Pd1, Pd2 and Pd3 is what is left of large parts that cancel. In our repeats of gradients over 0.3 × 10²¹ V/m² that passed our other checks, our DFT code's and VASP's sizes differed by over a quarter at 3 of 36 sites of Pd and 12 of 55 of Pt.", "At Ti, Pd1, Pd2 and Pd3, a coarser mesh of k-points may change the gradient by up to a quarter, or by 0.04 × 10²¹ V/m² where it is small.", "Where the asymmetry is near 1, Vzz's sign and axis say little."]}, "run_times": {"this_property": ["Our DFT code, r²SCAN single point with electric field gradients, 2 runs (12 atoms): 20 s (480 k-points) and 39 s (1,120 k-points) on 16 vCPUs (Intel Xeon)."]}}